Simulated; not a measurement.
{"formula": "YScTeSe", "space_group": "R3m", "property": "orbital make-up of the electronic states", "method": {"name": "r²SCAN, with Löwdin's projections of the states", "program": "our DFT code", "known_error": "In our tests on 61 crystals, our DFT code and VASP agreed within 0.05 eV on a centre and 1 point on a share nine times in ten, but another choice of orbitals often changes a share by 10 to 60% of itself, and typically moves a centre by 0.1 eV, or by 0.3 for an early metal's d and 0.7 for a metal's p."}, "notes": ["Our DFT code projects the states on free atoms' orbitals, made orthogonal by Löwdin's method, and our own script averages over energy, so counts and shares are approximate.", "A shell's centre is the mean energy of the middle 80% of its filled states, over all its element's atoms, and its marks are the means around their 10% and 90% points. Its count includes its share of the bonds, so a formally empty shell has one too.", "Energies are from the Fermi level, and states are counted down to −17 eV. A shell may have gaps between its marks, so its centre is a mean and needn't be a level. Weight in a distant band can pull a mark far out, and the centre too.", "Densities of states are of both spins, and are converged to about 5%, except beside narrow peaks and in dips. Those at the Fermi level are averaged over about 0.1 eV, so beside a steep edge they take in its tail.", "The rest of the states lies in shells that aren't named, such as most elements' outer s, or in no orbital, as between the atoms. Most metals' empty p shells aren't projected on, so their neighbours' counts and shares take in part of that weight.", "The d shells of Y and Sc are wide enough to take in part of the neighbours' states, so their weight in the filled states and at the Fermi level can be too high.", "These states are calculated without spin–orbit coupling, which would split Se 4p and Te 5p."], "structure": {"cell": {"a": 3.999, "c": 21.386}, "sites": [["Y", "3a", 0, 0, 0], ["Sc", "3a", 0, 0, 0.1879], ["Te", "3a", 0, 0, 0.4298], ["Se", "3a", 0, 0, 0.5913]], "relaxed_in": "r²SCAN", "starting_structure": "a calculated one from the Alexandria database"}, "values": {"filled_shells": {"Y 4d": {"electrons_per_atom": 2.3, "centre_eV": null, "lower_mark_eV": null, "upper_mark_eV": -0.6}, "Sc 3d": {"electrons_per_atom": 2.0, "centre_eV": -2.58, "lower_mark_eV": -7.4, "upper_mark_eV": -0.4}, "Te 5s": {"electrons_per_atom": 1.7, "centre_eV": -12.56, "lower_mark_eV": -13.0, "upper_mark_eV": -11.6}, "Te 5p": {"electrons_per_atom": 4.6, "centre_eV": -4.15, "lower_mark_eV": -5.9, "upper_mark_eV": -2.8}, "Se 4p": {"electrons_per_atom": 4.6, "centre_eV": -5.43, "lower_mark_eV": -6.5, "upper_mark_eV": -4.1}}, "states_at_the_fermi_level_per_eV_per_atom": 0.13, "mean_states_per_eV_per_atom_in_ranges_from_the_fermi_level": {"−1.5 to 0 eV": 0.33, "−0.3 to 0 eV": 0.12, "0 to 0.3 eV": 0.4, "0 to 1.5 eV": 0.99}, "shares_at_the_fermi_level_percent": {"Sc 3d": 43, "Y 4d": 42, "Te 5p": 3, "Se 4p": 3, "Te 5s": 1, "the rest": 8}, "states_at_the_fermi_level_per_eV_per_atom_of_its_element": {"Y 4d": 0.21, "Sc 3d": 0.22, "Te 5s": 0.003, "Te 5p": 0.016, "Se 4p": 0.013}}, "ground_state": {"method": "r²SCAN", "program": "our DFT code", "energy_above_hull_meV_per_atom": 60, "magnetic_order": "none"}, "notes_on_the_results": {"notes": ["Part of Y 4d lies far down, among the s bands, which pull its lower mark down to −10.3 eV, and can pull its centre too, which comes out at −3.72 eV, so neither is given as a value.", "Within 1.5 eV of the Fermi level the density of states, per eV and atom and averaged over about 0.1 eV, is highest (1.93) at the upper end of that range. Within 1.5 eV of the Fermi level it is lowest (0.076) at the lower end of that range."]}, "run_times": {"this_property": ["Our DFT code, r²SCAN single point with density of states (4 atoms, 10×10×10 k-mesh, 19×19×19 k-mesh for the density of states): 23 s on 16 vCPUs (AMD EPYC)."]}}